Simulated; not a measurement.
{"formula": "Sr2Ir3ZnSn4", "space_group": "P-4m2", "property": "orbital make-up of the electronic states", "method": {"name": "r²SCAN, with Löwdin's projections of the states", "program": "our DFT code", "known_error": "In our tests on 61 crystals, our DFT code and VASP agreed within 0.05 eV on a centre and 1 point on a share nine times in ten, but another choice of orbitals often changes a share by 10 to 60% of itself, and typically moves a centre by 0.1 eV, or by 0.3 for an early metal's d and 0.7 for a metal's p."}, "notes": ["Our DFT code projects the states on free atoms' orbitals, made orthogonal by Löwdin's method, and our own script averages over energy, so counts and shares are approximate.", "A shell's centre is the mean energy of the middle 80% of its filled states, over all its element's atoms, and its marks are the means around their 10% and 90% points. Its count includes its share of the bonds, so a formally empty shell has one too.", "In our tests against measurement (in arXiv:1505.05245 and arXiv:2007.11150), r²SCAN put the d states of Zn and Cd 1.6 to 3.2 eV too high.", "Energies are from the Fermi level, and states are counted down to −12 eV, or −17 for Zn 3d, Sn 5s and Sn 5p. A shell may have gaps between its marks, so its centre is a mean and needn't be a level. Weight in a distant band can pull a mark far out, and the centre too.", "Densities of states are of both spins, and are converged to about 5%, except beside narrow peaks and in dips. Those at the Fermi level are averaged over about 0.1 eV, so beside a steep edge they take in its tail.", "The rest of the states lies in shells that aren't named, such as most elements' outer s, or in no orbital, as between the atoms. Most metals' empty p shells aren't projected on, so their neighbours' counts and shares take in part of that weight.", "The empty d shell of Sr is projected on for the shares, and not for the counts.", "The d shell of Sr is wide enough to take in part of the neighbours' states, so its weight at the Fermi level can be too high.", "These states are calculated without spin–orbit coupling, which would split Ir 5d and Sn 5p."], "values": {"filled_shells": {"Ir 5d": {"electrons_per_atom": 8.4, "centre_eV": -2.37, "lower_mark_eV": -4.2, "upper_mark_eV": -0.9}, "Zn 3d": {"electrons_per_atom": 10.0, "centre_eV": -7.68, "lower_mark_eV": -8.1, "upper_mark_eV": -7.3}, "Sn 5s": {"electrons_per_atom": 1.5, "centre_eV": -7.88, "lower_mark_eV": -9.7, "upper_mark_eV": -3.1}, "Sn 5p": {"electrons_per_atom": 3.0, "centre_eV": -3.24, "lower_mark_eV": -6.2, "upper_mark_eV": -0.6}}, "states_at_the_fermi_level_per_eV_per_atom": 0.61, "mean_states_per_eV_per_atom_in_ranges_from_the_fermi_level": {"−1.5 to 0 eV": 0.58, "−0.3 to 0 eV": 0.62, "0 to 0.3 eV": 0.58, "0 to 1.5 eV": 0.42}, "shares_at_the_fermi_level_percent": {"Ir 5d": 38, "Sn 5p": 33, "Sr 4d": 17, "Sn 5s": 3, "the rest": 9}, "states_at_the_fermi_level_per_eV_per_atom_of_its_element": {"Sr 4d": 0.53, "Ir 5d": 0.77, "Zn 3d": 0.013, "Sn 5s": 0.044, "Sn 5p": 0.5}}, "structure": {"cell": {"a": 4.536, "c": 11.021}, "sites": [["Sr", "2g", 0, 0.5, 0.2494], ["Ir", "1a", 0, 0, 0], ["Ir", "2g", 0, 0.5, 0.6279], ["Zn", "1b", 0.5, 0.5, 0], ["Sn", "1c", 0.5, 0.5, 0.5], ["Sn", "1d", 0, 0, 0.5], ["Sn", "2g", 0, 0.5, 0.8676]], "relaxed_in": "r²SCAN", "starting_structure": "a calculated one from the Alexandria database"}, "ground_state": {"method": "r²SCAN", "program": "our DFT code", "energy_above_hull_meV_per_atom": 78, "magnetic_order": "none"}, "notes_on_the_results": {"notes": ["Within 1.5 eV of the Fermi level the density of states, per eV and atom and averaged over about 0.1 eV, is highest (0.75) at the lower end of that range. Within 1.5 eV of the Fermi level it is lowest (0.31) at +1.25 eV."]}, "run_times": {"this_property": ["Our DFT code, r²SCAN single point with density of states, 2 runs (10 atoms, 256 k-points, 1,350-point k-mesh for the density of states): 38 to 41 s each on 16 vCPUs (AMD EPYC).", "Of these, the runs added for the analysis of the shells (methods run: r²SCAN) used 10 vCPU-minutes.", "Of these, the runs added for the analysis of the Fermi level (methods run: r²SCAN) used 11 vCPU-minutes.", "A calculation may also rest on runs that weren't added for it."]}}